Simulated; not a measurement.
{"formula": "Ba2CaSe3", "space_group": "P-3m1", "property": "lattice thermal conductivity", "of": {"temperature_K": 300}, "method": {"name": "the phonons' Boltzmann equation with three-phonon, four-phonon and isotope scattering, and wave-like tunnelling between branches, on forces from r²SCAN+rVV10", "program": "The DFT code, phono3py 4.13 and FourPhonon 1.3, with our own scripts for the force constants", "known_error": "In our test of r²SCAN near 300 K on 44 crystals that are bonded in three dimensions, it lay typically 13% above single crystals' measured values and 50% above polycrystals', and one in ten was off by a factor of 2."}, "notes": ["Ba and Ca are ordered here on sites with like surroundings, over which a real sample may mix them at random. The conductivity is the ordered model's. Scattering by disorder is left out, so the disordered alloy's may be several times lower, above all where it mixes unlike masses.", "The conductivity is a mean over directions, for the perfect lattice as it is at 0 K, whether or not that survives to this temperature.", "The force constants were fitted to the forces in 124 randomly displaced supercells, with Born charges found by perturbation theory with r²SCAN.", "The strongest bonds set the cubic forces' share, which says little of a loosely held atom.", "The carriers' medians are weighted by the heat that each mode carries, and that of the free path needn't be the product of the other two. These medians follow whichever modes still carry the heat, so more scattering can raise them.", "Branches are counted from the lowest at each wavevector.", "The phonons' mesh has 2,023 wavevectors, and a listed mode's share of the heat is that of all its equivalent wavevectors together. The modes nearest Γ also stand for the longer waves that the mesh misses, so their shares, and those of the lowest frequencies, depend on the mesh.", "Tunnelling between branches is in the conductivity, and is left out of the shares of the heat and of the medians.", "An element's sites are numbered in the order in which the structure lists them.", "Wavevectors q are in the reciprocal axes of the conventional cell.", "The remaining notes are on the crystal's structure and ground state.", "The gap in r²SCAN+rVV10 is typically 20 to 30% too narrow, by our tests."], "structure": {"cell": {"a": 4.502, "c": 11.091}, "sites": [["Ba", "2d", "1/3", "2/3", 0.322], ["Ca", "1a", 0, 0, 0], ["Se", "1b", 0, 0, 0.5], ["Se", "2d", "1/3", "2/3", 0.856]], "relaxed_in": "r²SCAN+rVV10", "starting_structure": "a calculated one from the Open Quantum Materials Database"}, "values": {"conductivity_W_per_m_K": 3.9, "conductivity_by_axis_W_per_m_K": {"a": 3.9, "b": 3.9, "c": 3.9}, "isotopically_pure_conductivity_W_per_m_K": 4.0, "conductivity_in_100_nm_grains_W_per_m_K": 2.8, "conductivity_by_axis_within_one_100_nm_grain_W_per_m_K": {"a": 3.0, "b": 3.0, "c": 2.5}, "frequency_below_which_heat_is_carried_in_100_nm_grains_cm-1": {"50%": 61, "90%": 115}, "percent_of_heat_by_the_lowest_three_branches_in_100_nm_grains": 58, "lattice_thermal_diffusivity_mm2_per_s": 3.2, "isochoric_heat_capacity_MJ_per_m3_K": 1.24, "heat_carriers": {"median_free_path_nm": 23, "median_speed_km_per_s": 1.8, "median_lifetime_ps": 13, "percent_of_heat_capacity_that_carries_half_the_heat": 3.9}, "frequency_below_which_heat_is_carried_cm-1": {"50%": 54, "90%": 106}, "percent_of_heat_by_frequency_cm-1": {"0 to 20": 12, "20 to 40": 22, "40 to 60": 25, "60 to 80": 20, "80 to 100": 9, "100 to 120": 6, "120 to 140": 3, "over 140": 4}, "percent_of_heat_by_branch": {"1": 26, "2": 21, "3": 20, "4": 6, "5": 8, "6": 6, "7 to 18": 13}, "modes_that_carry_the_most_heat": [{"branch": 3, "at": "q = (0, 0, 1/7)", "equivalent_wavevectors": 2, "frequency_cm-1": 17, "speed_km_per_s": 3.9, "lifetime_ps": 180, "percent_of_heat": 2.5}, {"branch": 1, "at": "q = (1/17, 0, 1/7)", "equivalent_wavevectors": 6, "frequency_cm-1": 13, "speed_km_per_s": 1.9, "lifetime_ps": 240, "percent_of_heat": 2.4}, {"branch": 2, "at": "q = (1/17, 0, 1/7)", "equivalent_wavevectors": 6, "frequency_cm-1": 13, "speed_km_per_s": 2.0, "lifetime_ps": 220, "percent_of_heat": 2.3}, {"branch": 1, "at": "q = (1/17, 1/17, 0)", "equivalent_wavevectors": 6, "frequency_cm-1": 17, "speed_km_per_s": 1.9, "lifetime_ps": 180, "percent_of_heat": 1.6}, {"branch": 3, "at": "q = (1/17, 0, 0)", "equivalent_wavevectors": 6, "frequency_cm-1": 20, "speed_km_per_s": 4.2, "lifetime_ps": 23, "percent_of_heat": 1.3}, {"branch": 3, "at": "q = (0, 1/17, 1/7)", "equivalent_wavevectors": 6, "frequency_cm-1": 26, "speed_km_per_s": 3.9, "lifetime_ps": 32, "percent_of_heat": 1.3}, {"branch": 1, "at": "q = (0, 1/17, 2/7)", "equivalent_wavevectors": 6, "frequency_cm-1": 20, "speed_km_per_s": 2.1, "lifetime_ps": 120, "percent_of_heat": 1.1}, {"branch": 1, "at": "q = (1/17, 1/17, 2/7)", "equivalent_wavevectors": 12, "frequency_cm-1": 24, "speed_km_per_s": 1.9, "lifetime_ps": 67, "percent_of_heat": 1.0}], "heat_capacity_weighted_anharmonic_linewidth_percent_of_frequency": 1.2, "cubic_forces_at_classical_thermal_displacements_percent_of_harmonic": 19, "four_phonon_percent_of_heat_carrying_phonons_scattering": 10, "tunnelling_percent_of_conductivity": 2}, "ground_state": {"method": "r²SCAN+rVV10", "program": "dft", "energy_above_hull_meV_per_atom": 37, "magnetic_order": "none"}, "notes_on_the_results": {"notes": ["The conductivity would be 13% higher without four-phonon scattering, and 2% lower in the relaxation-time approximation.", "Our own correction for the longest sound waves, which phono3py's mesh samples poorly, gives 5% of the conductivity.", "The grains' walls are taken to scatter every phonon. The conductivity in grains includes 0.09 W/(m K) of tunnelling, which was calculated again with the walls' scattering added to the modes' widths. The values by axis within one grain include tunnelling.", "By the fitted force constants, the lowest optical mode at Γ is 65 cm⁻¹, moving the atoms mostly perpendicular to c, with 83% of its kinetic energy on Ba and 17% on Se (17% on Se2); and the lowest mode of the waves that double the cell, at A, is 36 cm⁻¹, moving the atoms mostly perpendicular to c, with 68% of its kinetic energy on Ba and 32% on Se (21% on Se1 and 11% on Se2). Under 40 cm⁻¹ the fit can be off by tens of cm⁻¹, and can hide a weak instability. A mode can be low because its atoms are heavy, so these shares needn't show which atom is held most loosely.", "A separate calculation of its harmonic spectrum, by frozen waves, found no imaginary mode at its own wavevectors."]}, "run_times": {"this_property": ["Drawing of randomly displaced supercells: 1 s on 4 vCPUs (AMD EPYC).", "r²SCAN+rVV10 single point, 86 runs: from 7 s (24 atoms, 12 k-points) to 16 s (30 atoms, 20 k-points) on 16 vCPUs (AMD EPYC), summing to 14 min.", "r²SCAN+rVV10 single point, 42 runs: from 16 s to 24 s (both of those: 18 atoms, 16 k-points) on 4 vCPUs (AMD EPYC), summing to 14 min.", "r²SCAN DFPT permittivity and Born charges with their ground state (6 atoms, 72 k-points, further k-points of its own for the field's response): 51 s on 4 vCPUs (AMD EPYC).", "phono3py and FourPhonon, phonon Boltzmann transport with three-phonon scattering and randomly sampled four-phonon processes, after a fit of force constants to given forces (6 atoms, 2,023 three-phonon q-points): 2.7 min on 16 vCPUs (AMD EPYC).", "Together these used 5.4 vCPU-hours."]}}